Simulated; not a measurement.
{"formula": "CaUO2(SeO3)2", "space_group": "P-1", "property": "spin–orbit splittings at the band edges", "method": {"name": "r²SCAN with spin–orbit coupling", "program": "dft", "known_error": "In our tests on 11 semiconductors with no atom heavier than tellurium, r²SCAN's split-off energies were typically 5% under the measured ones (in Carrier and Wei, arXiv:cond-mat/0403409), while its gaps are usually too narrow, and its spin splittings have had only one test against measurement (Sakano et al., arXiv:1205.3005)."}, "notes": ["The bands, and so the gap, were made self-consistent with spin–orbit coupling, with no atom moved.", "The crystal has an inversion, which with time reversal keeps every level twofold, so no band's spins are split.", "Coordinates of k are in the reciprocal axes of the conventional cell.", "The remaining notes are on the crystal's structure and ground state.", "Where empty 5f levels set the gap, that in r²SCAN can be far narrower than a hybrid functional's, and we haven't tested it against measurement.", "With spin–orbit coupling a gap in r²SCAN is usually too narrow, so it needn't be nearer the real one than the gap without."], "values": {"r²SCAN_gap_without_the_coupling_eV": 2.19, "r²SCAN_gap_with_the_coupling_eV": 2.0, "valence_top_at": "near k = (0.17, 0.25, −0.6)", "conduction_bottom_at": "zone-boundary point k = (0.5, −0.5, 0)", "valence_spin_splitting_meV": 0, "valence_spin_splitting_coefficient_α_eV_Å": 0, "conduction_spin_splitting_meV": 0, "conduction_spin_splitting_coefficient_α_eV_Å": 0}, "structure": {"cell": {"a": 5.568, "b": 6.671, "c": 11.058, "alpha": 103.59, "beta": 93.37, "gamma": 110.81}, "sites": [["Ca", "2i", 0.1712, 0.2474, 0.4368], ["U", "2i", 0.3332, 0.7391, 0.8317], ["Se", "2i", 0.1836, 0.1864, 0.8734], ["Se", "2i", 0.2373, 0.7047, 0.3521], ["O", "2i", 0.0527, 0.6503, 0.9055], ["O", "2i", 0.0572, 0.5184, 0.6489], ["O", "2i", 0.1725, 0.9798, 0.7456], ["O", "2i", 0.1779, 0.9031, 0.4558], ["O", "2i", 0.389, 0.4174, 0.8406], ["O", "2i", 0.3905, 0.1781, 0.2503], ["O", "2i", 0.3877, 0.1265, 0.9701], ["O", "2i", 0.4281, 0.6234, 0.4353]], "relaxed_in": "r²SCAN", "starting_structure": "a calculated one from the Materials Project"}, "ground_state": {"method": "r²SCAN", "program": "dft", "energy_above_hull_meV_per_atom": 0, "magnetic_order": "none"}, "notes_on_the_results": {"notes": ["Without the coupling, neither edge is a threefold level that lies clear of the other bands, so no split-off energy is given."]}, "run_times": {"this_property": ["r²SCAN+SOC single point with band energies (24 atoms, 24 k-points, with a search for the band edges over many further k-points): 24 min on 16 vCPUs (AMD EPYC)."]}}